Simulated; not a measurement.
{"formula": "NaAgSiF6", "space_group": "P312", "property": "refractive index and optical absorption", "method": {"name": "r²SCAN by independent particles, moved to HSE06's gap, without excitons, local fields, phonons or spin–orbit coupling", "program": "dft", "known_error": "In our tests on 54 crystals with direct gaps over 1.2 eV, it missed the refractive index measured below the gap by 3% on average, while Abbe numbers were about a quarter too high, and absorption near the edge was often only half the measured."}, "notes": ["The onsets rest on HSE06's gap, which is too narrow in such halides, and leave out excitons, which lower a real edge and so take back part of that error. In our tests on five, that gap lay from 1.5 eV under the measured edge of absorption to 0.3 above it.", "The remaining notes are on the crystal's structure and ground state.", "r²SCAN puts Cu's and Ag's filled d levels too high, so such a compound's gap is typically 1 to 2 eV too narrow, and can close."], "caution": "Some of these results are doubtful; see the notes after them.", "values": {"refractive_index_at_long_wavelengths": 1.41, "electronic_permittivity": 1.99, "refractive_index_at_589_nm": 1.42, "refractive_index_at_589_nm_by_polarisation": {"across c": 1.42, "along c": 1.41}, "birefringence_at_long_wavelengths": 0.01, "birefringence_at_589_nm": 0.01, "abbe_number": 91, "onset_of_direct_absorption_at_1_per_μm_eV": 6.35, "onset_above_band_gap_eV": 1.24, "onset_of_direct_absorption_at_10_per_μm_eV": 8.73, "direct_absorption_at_589_nm_per_μm": 0, "efficiency_of_an_ideal_solar_cell_0.5_μm_thick_by_direct_absorption_percent": 0.0}, "structure": {"cell": {"a": 5.586, "c": 4.538}, "sites": [["Na", "1a", 0, 0, 0], ["Ag", "1d", "1/3", "2/3", 0.5], ["Si", "1f", "2/3", "1/3", 0.5], ["F", "6l", 0.4122, 0.0903, 0.7161]], "relaxed_in": "r²SCAN", "starting_structure": "a calculated one from the Alexandria database"}, "ground_state": {"method": "r²SCAN", "program": "dft", "energy_above_hull_meV_per_atom": 55, "magnetic_order": "none"}, "notes_on_the_results": {"notes": ["Every transition is moved up by 1.56 eV, which makes the least direct gap 5.17 eV, as in HSE06. The band gap in HSE06 is 5.11 eV, and without phonons nothing is absorbed between the two.", "The transition across r²SCAN's least direct gap, at Γ, is weak: its Kane energy 2|p|²/m is 0.02 eV, as a mean over polarisations (0.02 across c and 0.00 along c). That is summed over the 2 transitions within about 0.03 eV of the lowest. No transition at that point up to 3.0 eV higher has a mean Kane energy of 1 eV.", "Direct absorption that is under 1 per μm, but can still matter in a thick piece, begins at the least direct gap of 5.17 eV.", "Some polarisation reaches 1 per μm at 6.08 eV, and at 6.68 eV all of them do, a spread of 0.61 eV. By axis, it is first reached at 6.08 eV across c and 6.68 eV along c.", "Up to 12 eV, the mean ε₂, smoothed by 0.1 eV, has a peak of 1.0 at 10.4 eV.", "Spin–orbit coupling, which is left out, narrows the least direct gap by 0.12 eV, and may move the onsets by as much."]}, "run_times": {"this_property": ["HSE06 single point (9 atoms, 4×4×4 k-mesh): 22 s on 16 vCPUs (Intel Xeon).", "r²SCAN single point with independent-particle optics (9 atoms, 150 k-points, 65 bands, k·p interpolation between the k-points): 34 s on 4 vCPUs (Intel Xeon).", "r²SCAN single point with independent-particle optics (9 atoms, 150 k-points, 1 k-point for the optics, 17 empty bands): 12 s on 4 vCPUs (Intel Xeon).", "Together these used 8.9 vCPU-minutes."]}}